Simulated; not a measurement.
{"formula": "CdP4", "space_group": "P2_1/c", "property": "point defect", "of": {"defect": "Si on P's site", "site": ["P", "4e", 0.3995, 0.602, 0.1003]}, "method": {"name": "HSE06 supercell at one k-point, with the atoms held where r²SCAN left them after a search in PBEsol, and corrected for its size", "program": "VASP 6.6.1, with our DFT code for the band gap and the permittivities, and pydefect 0.10.1 for the correction"}, "notes": ["Charges from +1 to −1 were calculated, in a supercell of 50 atoms whose images lie 10.0 Å apart. There, at one mean-value k-point, away from Γ, VASP relaxed nine defect structures with PBEsol, and then, with r²SCAN, the best at each charge that the defect held. A relaxation stops, often at its first step in the second functional, once it is predicted to gain under 4 meV more in the first or 8 meV in the second, and that gain is counted. One that runs out of steps may have up to 50 meV left. The size correction (after Kumagai and Oba) uses a static permittivity of 16 to 26 by axis. Of two sites it is on the one that is lowest at a charge of −1, by 0.56 eV in PBEsol. Its other charges were started only there, and on another site its levels may differ.", "Only the nearest neighbours are listed, so longer bonds may be left out.", "A shallow level's depth isn't the hybrid's own, since the model takes its mass and permittivity from the study in r²SCAN."], "caution": "Some of these results are doubtful; see the notes after them.", "values": {"host_band_gap_eV": 1.03, "stable_charges": [0, -1], "transition_levels": [{"charges": "0/-1", "above_valence_band_eV": 0.0, "below_conduction_band_eV": 1.03, "kind": "shallow acceptor"}]}, "structure": {"cell": {"a": 5.289, "b": 5.176, "c": 7.66, "beta": 99.41}, "sites": [["Cd", "2a", 0, 0, 0], ["P", "4e", 0.2623, 0.2104, 0.7519], ["P", "4e", 0.3995, 0.602, 0.1003]], "relaxed_in": "r²SCAN", "starting_structure": "a measured one from the Crystallography Open Database"}, "ground_state": {"method": "r²SCAN", "program": "our DFT code", "energy_above_hull_meV_per_atom": 0, "magnetic_order": "none"}, "repeats": [{"of": "the study of a defect in HSE06", "report": ["Our DFT code repeated one HSE06 run for each charge that counts, on the structure that was picked from VASP's runs, with its own PAW files. Counting from the valence-band top, it has (0/−1) shallow, under 0.01 eV from the valence-band top by a hydrogen-like model (shallow, under 0.01 eV from the valence-band top by a hydrogen-like model). VASP's values are in brackets. Any hydrogen-like estimate comes from our DFT code's own mass. The gap, the step from the supercell's k-point to the true valence-band top and the permittivity weren't repeated. Our DFT code's orbitals weren't examined, so VASP's runs decide which states count. A shallow level is a hydrogen-like estimate, and the search for a deeper state wasn't repeated.", "VASP finds no donor level, and the states that our DFT code repeated give none.", "The repeat doesn't remove any doubt that the notes give."], "run_times": {"this_calculation": ["Our DFT code, HSE06 single point, 2 runs (50 atoms, 1 k-point): 33 s and 34 s (charged cell) on 16 vCPUs (AMD EPYC).", "pydefect, finite-size charge corrections: 2 s on 4 vCPUs (AMD EPYC).", "Our DFT code, r²SCAN single point with band energies (10 atoms, 90 k-points, bands at 26 k-points): 13 s on 4 vCPUs (AMD EPYC).", "Together these used 19 vCPU-minutes."]}}], "notes_on_the_results": {"notes": ["VASP then ran HSE06 on two of the defect's structures and on the perfect cell, with the atoms held. Those are the states that were stable in r²SCAN or might become so, and the hybrid hasn't tested any other charge. The valence-band top is the perfect cell's highest level, moved by r²SCAN's step from its k-point to the true top, and the gap of 1.0 eV is HSE06's by our DFT code.", "As the Fermi level rises through the gap, the defect's charge goes from 0 to −1. (0/−1) is shallow: no deeper state of its hole was found, and a hydrogen-like model with a calculated band mass of 0.25 free-electron masses binds it by under 0.01 eV. No positive state was found to be stable in the gap.", "Counting from the valence-band top, the study from r²SCAN's energies, in the same gap, has (0/−1) shallow, under 0.01 eV from the valence-band top by a hydrogen-like model.", "At a charge of −1, it has 3 P at 2.23 to 2.29 Å and 1 Cd at 2.61 Å, where P had 3 P at 2.18 to 2.27 Å.", "In HSE06 some of the charge is in a band at a charge of 0, so that state is left out.", "These further numbers aren't settled. A state at a charge of 0 isn't counted, since some of the charge is in a band. If it is counted, then by HSE06's own states, at 0 and −1, (0/−1) lies 0.07 eV inside the valence band. The energy of so spread a hole depends on the cell. At its one k-point, the perfect crystal's highest filled level lies 0.30 eV below the valence-band top, and the hole gains up to 0.13 eV by exchange with itself.", "The remaining notes are on the crystal's structure and ground state.", "At its size, the gap in r²SCAN is typically 20 to 40% too narrow, by our tests, and can be under half the real one."], "on_the_method": {"known_error": "Only two deep acceptors' levels were checked, which were 0.06 and 0.13 eV deeper than measured."}}, "run_times": {"this_property": ["Our DFT code, r²SCAN single point (10 atoms, 48 k-points): 8 s on 4 vCPUs (AMD EPYC).", "Our DFT code, HSE06 single point with band energies (10 atoms, 72 k-points, bands at 5 k-points): 91 s on 16 vCPUs (AMD EPYC).", "Our DFT code, r²SCAN single point with band energies (10 atoms, 90 k-points, bands at 4 k-points): 10 s on 4 vCPUs (AMD EPYC).", "Our DFT code, r²SCAN DFPT Γ-point phonons, permittivity and Born charges with their ground state (10 atoms, 120 k-points, 486-point k-mesh for the density and further k-points of its own for the field's response): 78 s on 16 vCPUs (AMD EPYC).", "Our DFT code, r²SCAN DFPT Γ-point phonons with their ground state (10 atoms, 420 k-points): 64 s on 16 vCPUs (AMD EPYC).", "pydefect, finite-size charge corrections, 9 runs: 2 to 3 s each on 4 vCPUs, summing to 24 s.", "Its runs, timed or not, include those on the perfect crystal, and the semilocal search for the defect's structures."]}}